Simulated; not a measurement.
{"formula": "BaGa2B2O7", "space_group": "Cmcm", "property": "Seebeck coefficient against doping and temperature", "of": {"carriers": "electrons"}, "method": {"name": "Boltzmann equation at a constant relaxation time, on HSE06's bands with spin–orbit coupling, as our own script fitted them to its levels and r²SCAN's", "program": "The DFT code and BoltzTraP2 26.3.1"}, "notes": ["BoltzTraP2 interpolated the bands from 79 k-points that symmetry leaves distinct, and misses further points near the edges by about 4 meV.", "Each mass is that of one parabolic band with as many electrons and the same conductivity or Seebeck coefficient.", "The values without an axis are for grains of all orientations side by side.", "While one sign of carrier conducts, the coefficient depends on how the relaxation time changes with energy, and not on its length. The second set of values has scattering in proportion to the density of states, which in doped crystals missed measurements by more, nearly always falling short, and sometimes had the wrong sign.", "The highest power factor is sought among the dopings of 10¹⁷ to 10²¹ per cm³ that give the coefficient the carriers' own sign, and leave the Fermi level within 0.5 eV of the gap.", "Doping only moves the Fermi level in the static crystal's bands, which is crude at 10²¹ per cm³. Phonon drag and polarons are left out, and whether the crystal can be so doped or so heated isn't calculated.", "The remaining notes are on the crystal's structure and ground state.", "The gap in r²SCAN is typically 20 to 30% too narrow, by our tests."], "caution": "Some of these results are doubtful; see the notes after them.", "values": {"net_doping_per_cm3": [1e+18, 1e+19, 1e+20, 1e+21], "seebeck_coefficient_microvolt_per_K": {"300 K": [-387, -198, -60, null], "600 K": [-477, -282, -112, null], "900 K": [-530, -334, -153, null]}, "seebeck_coefficient_with_scattering_by_density_of_states_microvolt_per_K": {"300 K": [-337, -156, -38, null], "600 K": [-428, -235, -76, null], "900 K": [-480, -284, -110, null]}, "seebeck_coefficient_by_axis_microvolt_per_K": {"a": {"300 K": [-386, -197, -60, null], "600 K": [-476, -281, -111, null], "900 K": [-529, -333, -152, null]}, "b": {"300 K": [-387, -198, -60, null], "600 K": [-476, -281, -111, null], "900 K": [-529, -333, -152, null]}, "c": {"300 K": [-387, -198, -61, null], "600 K": [-478, -283, -113, null], "900 K": [-531, -335, -154, null]}}, "conductivity_over_relaxation_time_1e18_per_ohm_m_s": {"300 K": [0.064, 0.64, 6.1, null], "600 K": [0.062, 0.62, 6.0, null], "900 K": [0.06, 0.6, 5.8, null]}, "conductivity_over_relaxation_time_by_axis_1e18_per_ohm_m_s": {"a": {"300 K": [0.059, 0.58, 5.5, null], "600 K": [0.057, 0.57, 5.4, null], "900 K": [0.055, 0.55, 5.3, null]}, "b": {"300 K": [0.06, 0.6, 5.7, null], "600 K": [0.058, 0.58, 5.5, null], "900 K": [0.056, 0.56, 5.4, null]}, "c": {"300 K": [0.074, 0.73, 7.0, null], "600 K": [0.072, 0.72, 7.0, null], "900 K": [0.07, 0.7, 6.8, null]}}, "fermi_level_above_the_conduction_band_bottom_eV": {"300 K": [-0.05, 0.02, 0.17, null], "600 K": [-0.16, -0.03, 0.16, null], "900 K": [-0.28, -0.1, 0.14, null]}, "conductivity_mass_in_electron_masses": {"300 K": [0.44, 0.44, 0.46, null], "600 K": [0.45, 0.45, 0.47, null], "900 K": [0.47, 0.47, 0.48, null]}, "seebeck_mass_in_electron_masses": {"300 K": [0.44, 0.44, 0.44, null], "600 K": [0.44, 0.44, 0.44, null], "900 K": [0.44, 0.44, 0.45, null]}, "highest_power_factor_over_relaxation_time_1e10_W_per_m_K2_s": {"300 K": 2.8, "600 K": 7.6, "900 K": 14}, "doping_at_that_power_factor_per_cm3": {"300 K": 3e+19, "600 K": 7e+19, "900 K": 1e+20}, "seebeck_coefficient_at_that_power_factor_microvolt_per_K": {"300 K": -129, "600 K": -136, "900 K": -135}, "gap_of_these_bands_eV": 6.03}, "structure": {"cell": {"a": 11.707, "b": 8.73, "c": 5.81}, "sites": [["Ba", "4c", 0, 0.195, 0.25], ["Ga", "8g", 0.2085, 0.9191, 0.25], ["B", "8g", 0.1114, 0.6067, 0.25], ["O", "4c", 0, 0.6662, 0.25], ["O", "8e", 0.1336, 0, 0], ["O", "8g", 0.1336, 0.4531, 0.25], ["O", "8g", 0.1989, 0.7082, 0.25]], "relaxed_in": "r²SCAN", "starting_structure": "a measured one from the Crystallography Open Database"}, "ground_state": {"method": "r²SCAN", "program": "dft", "energy_above_hull_meV_per_atom": 0, "magnetic_order": "none"}, "notes_on_the_results": {"notes": ["The bands are r²SCAN's, corrected by a fit to HSE06's own levels at 38 k-points. Near the edges the fit misses a point that is left out of it by about 3 meV, on average.", "The bands have a gap of 6.03 eV, against a gap of 4.87 eV in r²SCAN with spin–orbit coupling.", "Within 0.3 eV of their bottom, the conduction bands have minima at Γ (one valley).", "A null Seebeck coefficient at one doping is where the Fermi level would lie over 0.5 eV beyond the gap, which wasn't calculated."], "on_the_method": {"known_error": "In our only tests with gaps over 1 eV in r²SCAN, on three oxides and TiCoSb, whose gaps reach 2.2 eV, it fell short of all 14 measured coefficients, typically by a third."}}, "run_times": {"this_property": ["r²SCAN+SOC single point with band energies, 5 runs (24 atoms, 36 k-points): from 16 s (bands at 5 k-points) to 45 s (bands at 61 k-points) on 16 vCPUs (AMD EPYC), summing to 2.3 min.", "Gaussian-process model of a hybrid's correction to the bands, 3 runs: 1 to 2 s each on 4 vCPUs (AMD EPYC), summing to 4 s.", "HSE06+SOC single point with band energies, 5 runs (24 atoms, 3×3×3 k-mesh, bands at 6 k-points, light settings): 1.7 to 2.2 min each on 32 vCPUs (AMD EPYC), summing to 9.5 min.", "BoltzTraP2, band interpolation and Boltzmann transport (24 atoms, 16 bands, 79 irreducible k-points): 7 s on 4 vCPUs (AMD EPYC).", "BoltzTraP2, band interpolation and search for valleys (24 atoms, 16 bands, 79 irreducible k-points): 3 s on 4 vCPUs (AMD EPYC).", "Together these used 5.7 vCPU-hours."]}}